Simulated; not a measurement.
{"property": "core-level binding energies and their shifts (XPS)", "surface": "Ru(0001), with a full layer of H in fcc hollows", "species": "Al(NMe2)3 (tris(dimethylamido)aluminium), adsorbed whole. Its Al is bonded to 1 Ru of the surface; 2 of its N are each bonded to 1 Ru of the surface. Within the slab 1 Ru–H bond opened.", "structure_from": "r²SCAN+rVV10 in our DFT code relaxed it, after a search with a learned potential. It's the lowest structure found in which the adsorbate stays whole, and its reactions, which may lead lower, weren't searched for. In that functional it lies at -1.19 eV from the clean slab and the free adsorbate.", "series": ["Core levels after adsorption of compounds of Al on Ru(0001), with a full layer of H in fcc hollows, changing the ligands", "Core levels after adsorption of Al(NMe2)3 on Ru(0001), changing how the surface is ended"], "slab": "The slab was cut from the bulk crystal, with 4 atomic layers. The lowest 2 are held at the bulk's places. Here its cell has 64 Ru, 34 H, Al, 6 C and 3 N in all, on 1.01 nm², which makes 0.99 of the added species per nm².", "definition": "A binding energy is the energy that takes one electron out of that atom's core shell, with the other electrons relaxed and the nuclei held, as in the main line of an X-ray photoelectron spectrum (XPS). It counts from the Fermi level. For a shift from a gas, the clean face's work function is added. A shift is this line less the other, so that a positive one is a higher binding energy. Its initial-state part is the change in the depth of the shell's Kohn–Sham level without a hole, and its final-state part is the rest, which is negative where the hole is better screened. Satellites, multiplets and vibrations are left out.", "method": "Plane-wave PAW DFT in VASP 6.6.1, in r²SCAN, RPBE and PBEsol, all on that one structure, with a cutoff of 450 eV, real-space projectors, Gaussian smearing of 0.15 eV, a shifted 3×3 mesh, and the Coulomb kernel cut off across the vacuum. The PAW files are Ru, H, Al_GW, C and N_GW. Each energy is the difference of two self-consistent total energies, with and without the hole (ΔSCF). The hole is spherical and has no spin, and the rest of the core is frozen. The runs have no spin. The electron goes to the Fermi level. Our own classical correction, for a charge and its mirror image with the calculated dipole, takes out the repulsion of the hole's periodic images. Charges are Bader's, from critic2, and count the hole's own. They're only a rough guide to a shift, since a hole makes its atom's basin swell, and the border between two atoms of one element moves easily. So a species' gain of Bader electrons overstates what the hole draws from the slab, most of all where its atom is bonded to the surface. A bond here is a distance within about 0.4 Å of the sum of two covalent radii.", "scale": "The calculation gives only differences, so each functional is made to match one measured line of each element, which no shift depends on: Al 2p3/2 at 72.7 eV from the Fermi level in aluminium (as given by Preobrajenski et al., 2021); N 1s at 405.52 eV in NH3 gas (as given by Jana and Herbert, 2023); C 1s at 290.84 eV in CH4 gas (as given by Wang and Chong, 2025); Ru 3d5/2 at 280 eV from the Fermi level in ruthenium (as given by the X-Ray Data Booklet).", "known_errors": "Our lab check was on faces of metals, clean and with atoms or small molecules. r²SCAN missed 19 measured shifts of the substrate's own top atoms by 0.07 eV on average, or 20% of their mean size (RPBE by 0.06 eV and PBEsol by 0.06 eV), and by 0.1 at most, and had the right sign in 15 of the 15 of 0.2 eV or more. It missed 34 binding energies by 0.20 eV on average, or 0.05% (RPBE by 0.26 eV and PBEsol by 0.27 eV), and by 0.7 at most. In a change of those from one species or surface to another it missed by 0.29 eV, or 23% of the changes' mean size. That met our own marks. It had no case like this one, with such a species on this sort of substrate, so these values' errors may be larger. The scale of Al is set in a metallic crystal, and carries over to other materials less well. On such scales r²SCAN's binding energies of gases were off from measurements by -0.1 to +0.1 eV for Sn, -1.2 to -0.3 eV for Ti, -1.1 to -0.3 eV for Cr, +0.3 to +0.4 eV for Fe and +0.2 to +0.9 eV for Co (at most 0.3%), and no other element was tested. A distance between such a line and another element's has that error too, and shifts between like compounds should be surer. On the molecules by which we chose the PAW files, r²SCAN's shifts differed on average from those of all-electron PySCF, whose whole core relaxes, by 0.15 eV for Al (6%; 6 molecules; 0.09 eV in the final-state part alone), 0.04 eV for N (1%; 8 molecules; 0.02 eV in the final-state part alone), 0.05 eV for C (1%; 10 molecules; 0.03 eV in the final-state part alone) and 0.34 eV for Ru (5%; 3 molecules; 0.07 eV in the final-state part alone). In tests on Al, Cu or Ru, a line moved by 0.02 eV on average and 0.07 at most with the holes twice as far apart, at the same coverage (6 holes, in PBEsol); by 0.01 eV on average and 0.02 at most with a finer k-mesh (6 holes, in PBEsol); by 0.04 eV on average and 0.14 at most with a cutoff of 600 eV and exact projectors (6 holes, in r²SCAN). At the top of a tall species the holes' distance moved one by 0.11 eV. No thicker slab of a metal was tested. No shift of a surface species from a free molecule was checked against measurements, and such a one also has the error of the face's vacuum level. The lines are for this coverage, and include the field of the species in the other cells. In three PBEsol tests outside metals, a quarter of the coverage moved a line by 0.14 to 0.37 eV, or 14 to 27% of the species' change to the vacuum level. A line also depends on its structure: bonds 0.02 Å shorter moved one molecule's Hf 4f by 0.22 eV.", "substrate": {"about": "Its own lines are of a hole in a supercell of 96 atoms of the bulk crystal, at the slab's calculated lattice. The scales' crystals have lattices of their own, so even a pure metal's line can differ a little from the one that sets its scale.", "binding_energy_eV": {"Ru 3d5/2": {"r²SCAN": 279.99, "RPBE": 280.0, "PBEsol": 279.99}}, "clean_face's_work_function_eV": {"r²SCAN": 5.0, "RPBE": 4.84, "PBEsol": 5.03}, "work_function_with_the_species_in_r²SCAN_eV": 4.13}, "lines": [{"line": "Al 2p3/2", "atom": "Al1", "which_is": "Al in Al(NMe2)3, bonded to 3 N, and to Ru of the surface", "atoms_like_it_with_itself": 1, "bond_lengths_ang": {"N": [1.81, 1.89, 1.9], "surface Ru": [2.63]}, "height_over_the_clean_face's_outermost_heavy_atom_ang": 2.5, "binding_energy_eV": {"r²SCAN": 72.81, "RPBE": 72.85, "PBEsol": 72.73}, "shifts": [{"from": "free Al(NMe2)3's Al bonded to 3 N", "eV": {"r²SCAN": -0.86, "RPBE": -0.91, "PBEsol": -0.8}, "initial-state_part_in_r²SCAN_eV": 1.39, "final-state_part_in_r²SCAN_eV": -2.25}], "in_r²SCAN": {"bader_charge_without_and_with_the_hole_e": [2.37, 2.29], "species'_gain_of_bader_electrons_with_the_hole": 1.0, "correction_for_the_hole's_images_already_included_eV": -0.03}}, {"line": "N 1s", "atom": "N2", "which_is": "N in Al(NMe2)3, bonded to 2 C and Al, and to Ru of the surface", "atoms_like_it_with_itself": 2, "bond_lengths_ang": {"C": [1.46, 1.47], "Al": [1.89], "surface Ru": [2.53]}, "height_over_the_clean_face's_outermost_heavy_atom_ang": 2.6, "binding_energy_eV": {"r²SCAN": 397.71, "RPBE": 397.77, "PBEsol": 397.97}, "shifts": [{"from": "free Al(NMe2)3's N bonded to 2 C and Al", "eV": {"r²SCAN": -0.72, "RPBE": -0.76, "PBEsol": -0.6}, "initial-state_part_in_r²SCAN_eV": 1.99, "final-state_part_in_r²SCAN_eV": -2.71}], "in_r²SCAN": {"bader_charge_without_and_with_the_hole_e": [-1.36, -1.26], "species'_gain_of_bader_electrons_with_the_hole": 0.55, "range_of_the_like_atoms'_initial-state_shifts_from_this_one_eV": [0.0, 0.07], "correction_for_the_hole's_images_already_included_eV": -0.03}}, {"line": "C 1s", "atom": "C3", "which_is": "C in Al(NMe2)3, bonded to 3 H and N", "atoms_like_it_with_itself": 6, "bond_lengths_ang": {"H": [1.09, 1.1, 1.1], "N": [1.47]}, "height_over_the_clean_face's_outermost_heavy_atom_ang": 3.2, "binding_energy_eV": {"r²SCAN": 284.92, "RPBE": 284.95, "PBEsol": 284.95}, "shifts": [{"from": "free Al(NMe2)3's C bonded to 3 H and N", "eV": {"r²SCAN": -1.12, "RPBE": -1.18, "PBEsol": -1.06}, "initial-state_part_in_r²SCAN_eV": 1.02, "final-state_part_in_r²SCAN_eV": -2.14}], "in_r²SCAN": {"bader_charge_without_and_with_the_hole_e": [0.29, -0.79], "species'_gain_of_bader_electrons_with_the_hole": 0.48, "range_of_the_like_atoms'_initial-state_shifts_from_this_one_eV": [-0.44, 0.07], "correction_for_the_hole's_images_already_included_eV": -0.06}}, {"line": "N 1s", "atom": "N4", "which_is": "N in Al(NMe2)3, bonded to 2 C and Al", "atoms_like_it_with_itself": 1, "bond_lengths_ang": {"C": [1.44, 1.45], "Al": [1.81]}, "height_over_the_clean_face's_outermost_heavy_atom_ang": 3.9, "doubt": "With a hole in every cell the work function is under 2 eV, so the species probably draws too many electrons. In one such test, putting the holes twice as far apart cut those by 30%, and the line by 0.11 eV.", "binding_energy_eV": {"r²SCAN": 397.26, "RPBE": 397.33, "PBEsol": 397.48}, "shifts": [{"from": "free Al(NMe2)3's N bonded to 2 C and Al", "eV": {"r²SCAN": -1.17, "RPBE": -1.2, "PBEsol": -1.08}, "initial-state_part_in_r²SCAN_eV": 0.47, "final-state_part_in_r²SCAN_eV": -1.64}], "in_r²SCAN": {"bader_charge_without_and_with_the_hole_e": [-1.47, -1.27], "species'_gain_of_bader_electrons_with_the_hole": 0.48, "correction_for_the_hole's_images_already_included_eV": -0.18}}, {"line": "Ru 3d5/2", "atom": "Ru5", "which_is": "surface Ru bonded to 2 H and 9 Ru, and to N of the species", "atoms_like_it_with_itself": 2, "bond_lengths_ang": {"H": [1.83, 1.87], "Ru": "2.66 to 2.81", "species N": [2.53]}, "height_over_the_clean_face's_outermost_heavy_atom_ang": 0.1, "binding_energy_eV": {"r²SCAN": 279.89, "RPBE": 279.89, "PBEsol": 279.89}, "shifts": [{"from": "the substrate's own line", "eV": {"r²SCAN": -0.1, "RPBE": -0.1, "PBEsol": -0.1}, "initial-state_part_in_r²SCAN_eV": -0.04, "final-state_part_in_r²SCAN_eV": -0.06}], "in_r²SCAN": {"bader_charge_without_and_with_the_hole_e": [0.23, -0.08], "correction_for_the_hole's_images_already_included_eV": 0.0}}, {"line": "Ru 3d5/2", "atom": "Ru6", "which_is": "surface Ru bonded to 3 H and 9 Ru, and to Al of the species", "atoms_like_it_with_itself": 1, "bond_lengths_ang": {"H": [1.69, 1.69, 1.8], "Ru": "2.67 to 2.75", "species Al": [2.63]}, "height_over_the_clean_face's_outermost_heavy_atom_ang": 0.1, "binding_energy_eV": {"r²SCAN": 279.87, "RPBE": 279.87, "PBEsol": 279.81}, "shifts": [{"from": "the substrate's own line", "eV": {"r²SCAN": -0.13, "RPBE": -0.13, "PBEsol": -0.18}, "initial-state_part_in_r²SCAN_eV": -0.22, "final-state_part_in_r²SCAN_eV": 0.09}], "in_r²SCAN": {"bader_charge_without_and_with_the_hole_e": [-0.11, -0.41], "correction_for_the_hole's_images_already_included_eV": 0.0}}], "agreement_of_the_functionals": {"shifts_whose_sign_they_agree_on": 6, "shifts_whose_sign_they_disagree_on": 0, "their_mean_span": "0.09 eV, or 14% of the shifts' mean size"}, "clean_face's_top_atoms'_binding_energies_in_r²SCAN_eV": ["Ru bonded to 3 H and 9 Ru, 0.0 Å deep: 279.77", "Ru bonded to 12 Ru, 2.1 Å deep: 280.10"], "structure": {"about": "In Å, with z along the outward normal. The atoms with lines are numbered, and the rest of the species and the slab's nearest atoms follow.", "cell_ang": [[10.788, 0.0, 0.0], [-5.394, 9.343, 0.0], [0.0, 0.0, 23.0]], "atoms": ["Al1 0.00 0.00 0.00", "N2 1.56 -1.06 0.14", "C3 2.69 -0.30 0.67", "N4 -0.04 1.20 1.36", "Ru5 1.40 -1.20 -2.38", "Ru6 0.00 1.11 -2.39", "C 1.65 -2.40 0.74", "H 1.46 -2.35 1.82", "H 0.95 -3.09 0.29", "H 2.65 -2.81 0.59", "H 2.68 0.74 0.32", "H 3.64 -0.76 0.38", "H 2.64 -0.28 1.77", "C -1.61 -2.41 0.70", "N -1.55 -1.09 0.08", "C -2.67 -0.33 0.65", "H -0.91 -3.11 0.26", "H -2.61 -2.85 0.59", "H -1.40 -2.33 1.78", "H -3.63 -0.79 0.39", "H -2.57 -0.30 1.74", "H -2.68 0.70 0.29", "C -0.51 2.56 1.40", "C 0.13 0.67 2.69", "H -0.65 2.96 0.40", "H 0.21 3.22 1.92", "H -1.47 2.65 1.93", "H 0.43 -0.39 2.67", "H -0.80 0.72 3.28", "H 0.90 1.21 3.26", "H -1.27 0.95 -1.29", "H 1.30 0.91 -1.32", "H 0.01 2.70 -1.54", "H 0.00 -2.08 -1.58", "H 2.82 -2.07 -1.53", "H -1.36 -4.33 -1.49", "H 1.37 -4.33 -1.49", "H 4.07 0.35 -1.52", "H -2.84 -2.07 -1.53", "H -4.07 0.35 -1.52", "Ru -1.40 -1.21 -2.36", "Ru 4.06 -1.21 -2.54", "Ru 0.00 -0.43 -4.56", "H 2.74 2.71 -1.50", "Ru 2.68 -0.43 -4.61", "Ru 2.72 1.14 -2.53", "H -2.73 2.71 -1.50", "Ru 1.35 -2.75 -4.58", "Ru -2.71 1.13 -2.53", "Ru 2.72 -3.56 -2.53", "Ru -1.35 1.90 -4.63", "Ru 1.35 1.90 -4.63", "Ru -1.36 3.49 -2.54", "Ru 1.36 3.49 -2.54"]}, "run_times": ["the ground state of a slab in VASP, in PBEsol and then RPBE and then r²SCAN (108 atoms): 2,856 s on 16 vCPUs (AMD EPYC).", "a core hole of a slab in VASP, in PBEsol and then RPBE and then r²SCAN, 6 runs (108 atoms): 1,790 to 2,477 s each on 16 vCPUs (AMD EPYC)."]}